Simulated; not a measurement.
{"material": "amorphous Ge₃₀Nb₂₆Ta₂₄Hf₂₀ oxide", "nominal_atomic_percent": {"Ge": 9.23, "Hf": 6.15, "Nb": 8.0, "O": 69.23, "Ta": 7.38}, "how_its_cells_were_made": "The learned potential PET-MAD-S 1.6 cooled 6 melts of about 101 atoms (starting temperature 3300 to 3700 K) at 73 to 81 K/ps, with its pressure corrected to DFT's, to 45% of their starting temperature, and then to 300 K in a few ps. VASP, in r²SCAN+rVV10 without spin, then relaxed each glass's atoms and volume at 0 K. Springs kept the hot anions from pairing. So fast a quench leaves more disorder than a real glass has, and the composition may really crystallise or unmix.", "cells": 6, "density": {"method": "The volume that VASP's r²SCAN+rVV10 gave after the learned potential's quench.", "known_error": "It was 4% from the measured density (root mean square) in 45 oxide glasses and dense films.", "g_per_cm3": 5.83}, "thermal_conductivity": {"method": "Calculated by the harmonic theory of Allen and Feldman, in r²SCAN+rVV10 without spin, by our plane-wave PAW DFT code. That relaxed each cell's atoms again at its volume, to 0.003 eV/Å, and found its force constants by perturbation theory, at 500 eV and Γ. They were interpolated to 4×4×4 wavevectors, with the long-ranged forces of the Born charges. A mode's diffusivity sums its couplings to the others by the heat flux, and we gave that sum's delta function a Gaussian's standard deviation of 1.1 to 1.2 meV, which is four spacings of the lower half of the modes. The modes have Bose–Einstein statistics, and the structure is frozen at every temperature. Anharmonicity, the long free paths of sound waves, any electrons' heat and a film's interfaces are left out.", "known_error": "It usually reads low, and it failed its check on films. For about 55 bulk oxide glasses at room temperature, it gave a median 0.8 of the measured value, and 0.65 to 1.1 for eight in ten. About a quarter of those were measured as diffusivities, which we multiplied by our own heat capacities. For 19 oxide and nitride films the median was 0.8 too, but that range was 0.5 to 1.6, and it predicted the changes between one laboratory's films no better than assuming none. In–Zn and In–Ga–Zn oxides read 0.45 to 0.75, and no oxide of Hf or Zr could be checked. Other temperatures are nearly unchecked, and the cold values can be much lower still, as Si₃N₄'s was at 100 K.", "numerical_tests": "In tests on three to fourteen oxide cells each, other k-points, a higher cutoff or HSE06 moved the value at 300 K by under 2%. Twice the atoms moved Al₂O₃'s by 2%, and SiO₂'s by −1 ± 8%. VASP's force constants, with our own sum, agreed within 3% in two cells.", "cautions": ["Some of these results are doubtful; see the notes after them."], "at_300_k_w_per_m_k": 0.656, "its_standard_error_over_the_cells": 0.02, "by_cell_at_300_k_w_per_m_k": {"1": 0.675, "2": 0.695, "3": 0.655, "4": 0.578, "5": 0.64, "6": 0.693}, "thermal_diffusivity_at_300_k_mm2_per_s": 0.306, "by_temperature_w_per_m_k": {"100 K": 0.354, "150 K": 0.469, "200 K": 0.551, "250 K": 0.611, "300 K": 0.656, "400 K": 0.716, "500 K": 0.752, "600 K": 0.774}, "notes_on_the_results": {"cautions": ["In cells 1 and 4, some interpolated modes away from Γ are imaginary, and are left out."]}}, "minimum_thermal_conductivity": {"method": "Cahill and Pohl's formula, for comparison, with the speeds of sound from Voigt's averages of VASP's r²SCAN+rVV10 elastic constants. For those a learned potential proposed how the ions follow a strain.", "known_error": "For about 75 oxides and nitrides, the value at 300 K was a median 1.0 times the measured one, and 0.7 to 1.6 for eight in ten. Such cells' Young's moduli average about a fifth under the measured ones, so the speeds are probably a tenth low.", "longitudinal_and_transverse_speeds_km_per_s": [3.99, 2.26], "at_300_k_w_per_m_k": 0.76, "at_high_temperature_w_per_m_k": 0.81}, "thermodynamics": {"method": "Our harmonic sums over the same r²SCAN+rVV10 modes of our DFT code, at constant volume.", "known_error": "They weren't checked against measurements. They leave out anharmonicity, expansion, the glass transition and the configurational entropy.", "heat_capacity_j_per_g_k": {"100 K": 0.157, "150 K": 0.232, "200 K": 0.29, "250 K": 0.334, "300 K": 0.367, "400 K": 0.413, "500 K": 0.44, "600 K": 0.457}, "vibrational_entropy_at_300_k_j_per_k_and_mole_of_atoms": 19.7, "zero_point_energy_mev_per_atom": 73.3}, "vibrations": {"method": "Our sums over the same harmonic r²SCAN+rVV10 modes and Allen–Feldman diffusivities of our DFT code, with the cells pooled. A participation ratio is 1 where all atoms share a mode's energy equally.", "known_error": "They weren't checked against measurements. In four cells of various glasses, VASP's wavenumbers agreed within about 5 cm⁻¹ (root mean square). So small a cell describes the lowest band poorly, and overstates a localised mode's participation ratio.", "columns": ["per cent of the modes", "their mean diffusivity in mm²/s", "per cent of the conductivity at 300 K", "their mean participation ratio at Γ", "per cent of the infrared intensity at Γ, by the Born charges of every cell"], "by_wavenumber_per_cm": {"0 to 100": [10.2, 0.546, 24.6, 0.28, 0.6], "100 to 200": [17.5, 0.356, 26.6, 0.39, 3.6], "200 to 300": [17.0, 0.282, 19.1, 0.41, 11.4], "300 to 400": [13.2, 0.245, 11.6, 0.34, 12.2], "400 to 500": [11.7, 0.17, 6.2, 0.25, 11.6], "500 to 600": [8.1, 0.165, 3.5, 0.17, 14.7], "600 to 700": [6.2, 0.223, 2.9, 0.16, 18.9], "700 to 800": [6.1, 0.262, 2.7, 0.19, 16.5], "800 to 900": [5.2, 0.295, 2.0, 0.19, 7.6], "900 to 1000": [4.4, 0.181, 0.8, 0.12, 2.7], "1000 to 1100": [0.4, 0.022, 0.0, 0.04, 0.2]}}, "dielectric_response": {"method": "Perturbation theory in r²SCAN+rVV10 by our DFT code, on a shifted 2×2×2 mesh, with the ions' part from the harmonic modes at Γ. One soft mode can dominate that part in a cell, so these are medians over every cell.", "known_error": "These weren't themselves checked against measurements. In 356 oxide cells both constants were a median 2% above those of a method in VASP, whose static constant erred by about 25% against measured oxides. That one was 1.6 to 1.8 times too high for five of nine films with much La or Zr, and only 0.4 to 0.6 of the four highest measured constants, those of Nb₂O₅, SrTa₂O₆, LaLuO₃ and a bismuth borate.", "electronic_dielectric_constant": 3.94, "static_dielectric_constant": 15.9, "mean_born_charges_e": {"Ge": 3.85, "Hf": 5.13, "Nb": 5.77, "O": -2.27, "Ta": 5.78}}, "run_times": ["r²SCAN+rVV10 relaxation, perturbation theory with a field and Allen–Feldman sums in our DFT code, 6 runs (100 to 104 atoms): 616 to 781 s each on 16 vCPUs (AMD EPYC)."]}